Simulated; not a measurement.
{"formula": "La2Pd2Bi", "space_group": "P4/mbm", "property": "plasma frequency and Fermi velocity", "method": {"name": "r²SCAN+rVV10", "program": "The DFT code and BoltzTraP2 26.3.1", "known_error": "In our tests on 28 metals, its plasma frequencies missed the measured ones by 13% in the median and were mostly too high, most of all in the magnets Fe and FeSn, at 1.7 and 2.6 times the measured."}, "notes": ["BoltzTraP2 interpolated the bands from 216 irreducible k-points. The sums over the Fermi surface are at 300 K, without spin–orbit coupling. The plasma frequency is Drude's, unscreened. All electrons are taken to have one mean free path λ, which isn't calculated. Correlations that make electrons heavier are left out."], "structure": {"cell": {"a": 7.814, "c": 4.105}, "sites": [["La", "4g", 0.1805, 0.6805, 0], ["Pd", "4h", 0.377, 0.877, 0.5], ["Bi", "2b", 0, 0, 0.5]], "relaxed_in": "r²SCAN+rVV10", "starting_structure": "a calculated one from the Alexandria database"}, "values": {"plasma_frequency_eV": 3.22, "rms_fermi_velocity_1e5_m_per_s": 3.8, "resistivity_times_mean_free_path_1e-16_ohm_m2": 19.4, "lowest_plasma_frequency_eV": 2.88, "highest_plasma_frequency_eV": 3.38, "resistivity_times_mean_free_path_along_best_axis_1e-16_ohm_m2": 16.9, "resistivity_times_mean_free_path_along_worst_axis_1e-16_ohm_m2": 27.6}, "ground_state": {"method": "r²SCAN+rVV10", "program": "dft", "energy_above_hull_meV_per_atom": 61, "magnetic_order": "none"}, "notes_on_the_results": {"notes": ["The plasma frequency is 3.38 eV in the ab plane and 2.88 along c, with a root mean square of 3.22. On their own k-mesh, these sums have 0.69 states per eV and atom at the Fermi level.", "The resistivity times λ is 16.9 × 10⁻¹⁶ Ω m² in the ab plane and 27.6 along c, with a harmonic mean of 19.4."]}, "run_times": {"this_property": ["r²SCAN+rVV10 single point with band energies, 5 runs (10 atoms, 180 k-points): from 10 s (bands at 42 k-points) to 26 s (bands at 320 k-points) on 16 vCPUs (AMD EPYC), summing to 87 s.", "BoltzTraP2, band interpolation and Boltzmann transport, 3 runs (10 atoms): from 4 s (8 bands, 42 irreducible k-points) to 6 s (10 bands, 96 irreducible k-points) on 4 vCPUs (AMD EPYC), summing to 15 s.", "Together these used 24 vCPU-minutes."]}}